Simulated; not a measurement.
{"formula": "Ba2AgIn2", "space_group": "C2/m", "property": "optical response and colour of a metal", "method": {"name": "r²SCAN", "program": "dft", "known_error": "In our tests on 21 metals, its reflectance near 633 nm missed the measured one by 4 percentage points in the median, but by 19 to 28 in copper, TiN and AuAl₂, and in an earlier test by 38 in VN."}, "notes": ["The spectrum is that of independent particles, without local fields or spin–orbit coupling. The free electrons' damping isn't calculated, but taken as 0.1 eV. The transitions between bands are smeared by 0.1 eV, and their lifetimes, which would smooth peaks and dips, are left out.", "A reflectance is a flat surface's at normal incidence, and the colour is that of its mirror reflection in daylight. They and ε are means over polarisations. The film is free-standing and has that mean ε, and the sunlight is AM1.5G. The sphere is far smaller than the wavelength, and a value for a range is a mean over photon energy.", "r²SCAN puts the filled d bands of Ag too high, so any transitions from them begin too low, in a true metal by some tenths of an eV.", "The lowest plasmon is taken as the first energy at which ε₁ rises through zero with an ε₂ under 2, or under 5 if that zero is sharp. The strongest peak of energy loss can lie far higher. Over 8 eV ε₁ often grazes zero, so the plasmon can be many eV wide, and another zero could have counted. Its energy hasn't been tested against measurement."], "values": {"unscreened_plasma_energy_of_free_electrons_eV": 2.12, "least_unscreened_plasma_energy_over_polarisations_eV": 1.94, "polarisation_of_plasmon_and_onset": "in the direction in which the crystal conducts best", "lowest_plasmon_eV": 9.16, "interband_onset_eV": null, "reflectance_percent": {"450 nm": 47, "550 nm": 45, "633 nm": 50, "650 nm": 51}, "permittivity_at_633_nm": {"ε1": -1.7, "ε2": 13}, "interband_ε2": {"0.5 eV": 55, "0.75 eV": 38, "1 eV": 28, "1.25 eV": 21, "1.5 eV": 17, "2 eV": 13, "3 eV": 8.9, "5 eV": 3.8}, "plasmonic_quality_−ε1/ε2_at_633_nm": 0.13, "colour_CIELAB": {"L*": 73, "a*": 5, "b*": 0, "C*": 5}, "sunlight_absorbed_by_an_opaque_piece_percent": 46, "daylight_through_a_10_nm_film_percent": 37, "width_of_hyperbolic_range_eV": 0.0, "absorption_of_a_small_sphere_in_water_um2_per_um3": {"400 to 700 nm": 24, "700 to 1350 nm": 7.7}, "mean_interband_ε2_from_800_to_2500_nm": 30}, "structure": {"cell": {"a": 11.84, "b": 5.256, "c": 12.519, "beta": 117.63}, "sites": [["Ba", "4i", 0.0865, 0, 0.3835], ["Ba", "4i", 0.3175, 0, 0.8335], ["Ag", "4i", 0.3724, 0, 0.1462], ["In", "4i", 0.0887, 0, 0.9418], ["In", "4i", 0.3863, 0, 0.386]], "relaxed_in": "r²SCAN", "starting_structure": "a calculated one from the Alexandria database"}, "ground_state": {"method": "r²SCAN", "program": "dft", "energy_above_hull_meV_per_atom": 64, "magnetic_order": "none"}, "notes_on_the_results": {"notes": ["The free electrons' plasma energy is 2.12 eV (2.3 perpendicular to the bc plane, 2.1 along b and 1.9 along c). The plasmon is given for light polarised in the direction in which the crystal conducts best. That polarisation's ε₁ first rises through zero at 0.56 eV, but with an ε₂ of 37 that is too damped to count as a plasmon. The lowest zero that is sharp, or has little loss, is the plasmon at 9.16 eV.", "For light polarised in the direction in which the crystal conducts best, the ε₂ of the transitions between bands is already over 1 at 0.3 eV, the lowest energy that is looked at, so no onset is given. A clear window, in which it stays under 1 just above the plasmon, is looked for only where the plasmon lies under 5 eV.", "At 633 nm, by axis, ε is −3.0 + 8.5i along b, −2.8 + 12i at 48° from a and 0.82 + 19i at 20° from c. Depending on the polarisation, the reflectance runs from 48 to 54%, a contrast of 6 points.", "The absorption of a small sphere of it in water has no strong, clear peak between 0.5 and 5 eV, but rises to 117 μm² per μm³ by 5 eV. The sphere's plasmon needs ε₁ near −3.5 and a small ε₂.", "From 0.3 eV, the lowest energy that is looked at, to 1.37 eV, ε₁ is negative for one polarisation and positive for another, and that is the widest of several such stretches. But to count as hyperbolic it has to be larger in size than ε₂ in both, and no such range is 0.05 eV wide. Within that stretch it comes nearest at 0.60 eV, where ε is −22 + 55i perpendicular to the ab plane and 9.3 + 39i along a."]}, "run_times": {"this_property": ["r²SCAN single point with independent-particle optics (10 atoms, 192 k-points, 178 bands, k·p interpolation between the k-points): 44 s on 16 vCPUs (AMD EPYC)."]}}